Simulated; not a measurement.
{"formula": "Tm2In", "space_group": "P6_3/mmc", "property": "relaxed structure and formation energy", "method": {"name": "r²SCAN", "program": "our DFT code", "known_error": "On compounds of trivalent lanthanides with 4f in the core in our tests, it missed measured volumes by 1.5% and five formation enthalpies by 0.1 eV per atom on average. Its competing phases and elements may have used one too. Put on one zero, their energies agreed within 0.13 meV per atom in nine of ten, but about one magnetic run in fifty ended in another state."}, "notes": ["A learned potential took the relaxation's first steps, and DFT finished it. No distortion of lower symmetry was looked for, except any that an order of spins or orbitals brings, so the crystal may be unstable against one.", "The hull is built from a list of measured and predicted phases of these elements, in the same method. Most of those were relaxed by a learned potential and then loosely by DFT, which in a few left the potential's cell as it was.", "The states at the Fermi level are averaged over about 0.1 eV.", "A label such as Tm1 counts that element's sites, in the structure's order.", "Our list of phases has no other structure of this formula, so none was compared.", "Tm is calculated as trivalent, with its 4f electrons held in the core, so their moment and levels are left out. Its PAW file is pslibrary's, regenerated with an added f projector that was set by agreement with VASP."], "caution": "Some of these results are doubtful; see the notes after them.", "structure": {"cell": {"a": 5.282, "c": 6.619}, "sites": [["Tm", "2a", 0, 0, 0], ["Tm", "2c", "1/3", "2/3", 0.25], ["In", "2d", "1/3", "2/3", 0.75]], "relaxed_in": "r²SCAN", "before_relaxation": {"source": "a measured one from the Crystallography Open Database", "space_group": "P6_3/mmc", "cell": {"a": 5.274, "c": 6.621}, "sites": [["Tm", "2a", 0, 0, 0], ["Tm", "2c", "1/3", "2/3", 0.25], ["In", "2d", "1/3", "2/3", 0.75]]}}, "values": {"formation_energy_eV_per_atom": -0.45, "energy_above_hull_meV_per_atom": 0, "band_gap_eV": 0.0, "states_at_fermi_level_per_eV_per_atom": 0.96, "unenhanced_sommerfeld_coefficient_mJ_per_K2_per_mol_of_atoms": 2.26, "density_g_per_cm3": 9.4, "volume_Å3_per_atom": 26.65, "magnetic_order_without_4f_moments": "ferromagnetic", "kind_of_order_is_decided_in_this_method": false, "net_moment_without_4f_moments_μB_per_formula_unit": 0.61, "dimensions_of_bonding": 3, "is_polar": false, "nearest_neighbours_Å": {"Tm–In": 3.05, "Tm–Tm": 3.31}, "neighbours": {"Tm1": "8 Tm (2 at 3.31 and 6 at 3.47 Å) and 6 In at 3.47 Å", "Tm2": "5 In (3 at 3.05 and 2 at 3.31 Å) and 6 Tm at 3.47 Å", "In": "11 Tm (3 at 3.05, 2 at 3.31 and 6 at 3.47 Å)"}, "lowest_mixture_of_other_formulas": [{"formula": "Tm5In3", "space_group": "I4/mcm", "share_of_atoms": 0.889, "formation_energy_eV_per_atom": -0.498, "structure_is_by_analogy": true}, {"formula": "Tm", "share_of_atoms": 0.111}], "energy_above_that_mixture_meV_per_atom": -8}, "measured": ["Measured at an unlisted temperature: a = 5.274 Å and c = 6.621 Å (Palenzona, Journal of the Less-Common Metals 16, 379, 1968; COD 1538933). The relaxed volume is 0.3% larger.", "Measured: volume 26.58 Å³/atom (diffraction)."], "notes_on_the_results": {"notes": ["Its only moments lie outside the 4f shells of Tm. The real crystal's order would be set by the 4f moments, which are left out.", "The formation energy is relative to hcp Tm (with weak ferromagnetic 5d moments in r²SCAN; another order or stacking of that metal may lie slightly lower) and tetragonal In.", "The relaxed crystal is itself among the listed phases, one from the Materials Project, and the Materials Project or the COD lists a sample in its space group.", "Formation energies here have false steps from one lanthanide to the next. The energy above the hull mostly cancels these steps. These calculations overstate the lanthanides' contraction. In our r²SCAN tests against measured cells, insulators' volumes were typically 2% too large with Pr or Nd and 1 to 2% too small with Dy to Tm, against 0.5% too large with Y, La or Lu.", "The magnetic order is undecided, since the lowest states are too close to rank with confidence. DFT often gives a metal weak moments, outside its 4f shells, that the real one lacks, so this one's may not be real.", "Its lanthanide's own metal may have a lower magnetic order or stacking than we have counted, which could raise the energy above the hull slightly."]}, "run_times": {"relaxation_and_ground_state": ["Our DFT code, r²SCAN single point, 7 runs: from 7 s (6 atoms, 384 k-points, light settings) to 44 s (6 atoms, 800 k-points, spin-polarised) on 4 vCPUs (AMD EPYC), summing to 2.8 min.", "Our DFT code, r²SCAN single point, 3 runs (12 atoms, spin-polarised): from 13 s (192 k-points, light settings) to 48 s (400 k-points) on 16 vCPUs (AMD EPYC), summing to 99 s.", "Our DFT code, r²SCAN relaxation, 2 runs (spin-polarised): 7 s (6 atoms, 294 k-points, 4 steps) and 57 s (12 atoms, 400 k-points, 6 steps) on 16 vCPUs (AMD EPYC).", "Our DFT code, r²SCAN single point (12 atoms, 192 k-points, spin-polarised, light settings): 25 s on 16 vCPUs (AMD EPYC).", "Our DFT code, r²SCAN single point with band energies (6 atoms, 800 k-points, bands at 132 k-points, spin-polarised): 17 s on 16 vCPUs (AMD EPYC).", "Together these used 66 vCPU-minutes."]}}